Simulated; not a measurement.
{"formula": "Cr2RuIr9", "space_group": "P4/mmm", "property": "Bader charges", "method": {"name": "r²SCAN, with Bader's analysis of the density", "program": "our DFT code", "known_error": "In our tests on over 100 crystals, our DFT code's and VASP's mean charges of an element differed by 0.01 e in the median, and by about 0.3 e at most, in perchlorates, where our DFT code's match a calculation with all the electrons."}, "notes": ["Sites are numbered by element in the order of the structure's list, and are given only where an element's atoms differ by 0.05 e or more.", "A Bader charge is not an oxidation state: in a salt it's usually smaller, and in an alloy it also counts how the atoms share the space.", "Our own script averages the atoms' charges, and gives any maximum of the density on a bond between two like atoms of a non-metal or metalloid to those atoms.", "Electrons between the atoms, as in an electride, count as an atom's unless the density has a maximum there.", "The values leave out spin–orbit coupling.", "The remaining notes are on the crystal's structure and ground state.", "r²SCAN puts the magnetic metals Cr, Fe and Co too low in energy beside many of their compounds, so one that has been made can seem unstable, most of all where that element is among its competing phases.", "r²SCAN can give a metal moments that are too large, or that the real one lacks, and can choose the wrong order."], "values": {"mean_charges_e": {"Cr": 1.14, "Ru": 0.4, "Ir": -0.3}, "charges_of_unlike_sites_e": {"Ir1": -0.14, "Ir2": -0.39, "Ir3": -0.38, "Ir4": -0.25}, "mean_basin_volumes_Å3": {"Cr": 8.8, "Ru": 12.3, "Ir": 15.2}}, "structure": {"cell": {"a": 3.813, "c": 11.469}, "sites": [["Cr", "2g", 0, 0, 0.337], ["Ru", "1a", 0, 0, 0], ["Ir", "1c", 0.5, 0.5, 0], ["Ir", "2e", 0, 0.5, 0.5], ["Ir", "2h", 0.5, 0.5, 0.3333], ["Ir", "4i", 0, 0.5, 0.1665]], "relaxed_in": "r²SCAN", "starting_structure": "a calculated one from the Alexandria database"}, "ground_state": {"method": "r²SCAN", "program": "our DFT code", "energy_above_hull_meV_per_atom": 5, "magnetic_order": "antiferromagnetic"}, "run_times": {"this_property": ["Our DFT code, r²SCAN single point with Bader charges (24 atoms, 324 k-points, spin-polarised): 96 s on 16 vCPUs (AMD EPYC)."]}}